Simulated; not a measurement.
{"formula": "FeOsO4", "space_group": "I4_1md", "property": "Mössbauer parameters", "of": {"nucleus": "189Os"}, "method": {"name": "r²SCAN", "program": "dft", "known_error": "These runs use the DFT code's usual PAW data, as the ground state did."}, "notes": ["The parameters are for atoms at rest. Velocities are for the γ ray of 36.2 keV. They are calculated without the U, on the structure and in the magnetic order that r²SCAN+U gave. The coupling is eQVzz, for the ground level's tabulated quadrupole moment Q of +860 mb (Stone, IAEA, INDC(NDS)-0833, 2021).", "The hyperfine field rests on the calculated magnetic order, leaves out its orbital and dipolar parts, which can be as large, and isn't given as a value. It has hardly been tested at this nucleus, and may be several times off.", "The isomer shift is against a source of ¹⁸⁹Ir, from the density at the nucleus by a straight line that is fitted to the measured shifts of 5 sites. So few sites, none of them in an alloy, make the known error itself unsure, and three of them are complex ions, which we calculated in salts of our own choice. We haven't compared this nucleus's calculated couplings with measured ones.", "Spin–orbit coupling is left out, which can move the gradients at and beside Os. In our tests it moved some heavy elements' by next to nothing, and Bi's in Bi₂Se₃ by over half.", "The gradients are those of the magnetic state, whose order, uneven filling of the orbitals or slight distortion can give a site a gradient or an asymmetry that the structure's symmetry forbids.", "The gradient at Os depends on how its open d shell is filled, which spin–orbit coupling, left out here, can change. In our tests on four salts of Fe with nearly degenerate d orbitals, the splittings were mostly 1.6 to 3 times too large.", "The remaining notes are on the crystal's structure and ground state.", "The ground state's two gaps alone don't show whether spin–orbit coupling has inverted the bands.", "The magnetic orders were compared without spin–orbit coupling, which is strong on Os, and can change which is lowest.", "r²SCAN+U can choose the wrong magnetic order, or give one to a crystal that really has none."], "caution": "The crystal's structure or ground state is in some doubt; see the notes after the results.", "values": {"sites": {"Os": {"isomer_shift_mm_per_s": -0.02, "quadrupole_coupling_mm_per_s": -4.57, "Vzz_1e21_V_per_m2": -6.41, "asymmetry": 0.03, "Vzz_axis": "along c", "contact_hyperfine_field_T": null}}}, "structure": {"cell": {"a": 6.481, "c": 6.088}, "sites": [["Fe", "4a", 0, 0, 0], ["Os", "4a", 0, 0, 0.4872], ["O", "8b", 0, 0.198, 0.2507], ["O", "8b", 0, 0.1982, 0.7312]], "relaxed_in": "r²SCAN+U (U = 2.5 eV on Fe)", "starting_structure": "a calculated one from the Open Quantum Materials Database"}, "ground_state": {"method": "r²SCAN+U", "program": "dft", "energy_above_hull_meV_per_atom": 6, "magnetic_order": "antiferromagnetic"}, "notes_on_the_results": {"notes": ["At Os the calculation gives a contact hyperfine field of size 94.8 T.", "By Löwdin's projections in the DFT code, Os's d orbitals hold 5.72 electrons, and dxy + dx²−y² − (dxz + dyz)/2 − dz² is +0.04, with z along the axis of Vzz. These counts move charge from anions to cations, so they compare only between sites with like neighbours, and to about 0.03 electron. A positive imbalance makes Vzz more positive, but uneven p orbitals, which aren't counted, often outweigh it.", "The remaining notes are on the crystal's structure and ground state.", "The crystal lies 6 meV per atom above another structure of this formula, one from our own calculations in space group P2_12_12.", "The electrons with a U may settle in several states, and this is the lowest that a search found in this cell.", "The crystal has moments on Os, which has no U, and in our tests on such compounds so narrow a gap in r²SCAN+U was typically a seventh of HSE06's."]}, "run_times": {"this_property": ["r²SCAN single point with electric field gradients (12 atoms, 7×7×7 k-mesh, spin-polarised): 3.3 min on 4 vCPUs (Intel Xeon).", "r²SCAN single point (12 atoms, 4×4×4 k-mesh, spin-polarised): 45 s on 4 vCPUs (Intel Xeon).", "r²SCAN single point, 2 runs (12 atoms, 7×7×7 k-mesh, spin-polarised): 25 to 42 s each on 16 vCPUs (Intel Xeon).", "Together these used 34 vCPU-minutes."]}}